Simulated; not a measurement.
{"formula": "SrAu11Ga", "space_group": "C2/m", "property": "plasma frequency and Fermi velocity", "method": {"name": "r²SCAN", "program": "The DFT code and BoltzTraP2 26.3.1", "known_error": "In our tests on 28 metals, its plasma frequencies missed the measured ones by 13% in the median and were mostly too high, most of all in the magnets Fe and FeSn, at 1.7 and 2.6 times the measured."}, "notes": ["BoltzTraP2 interpolated the bands from 4993 irreducible k-points. The sums over the Fermi surface are at 300 K, without spin–orbit coupling. The plasma frequency is Drude's, unscreened. All electrons are taken to have one mean free path λ, which isn't calculated. Correlations that make electrons heavier are left out."], "structure": {"cell": {"a": 5.509, "b": 13.277, "c": 7.109, "beta": 106.5}, "sites": [["Sr", "2a", 0, 0, 0], ["Au", "2c", 0, 0, 0.5], ["Au", "4e", 0.25, 0.25, 0], ["Au", "8j", 0.073, 0.3935, 0.2231], ["Au", "8j", 0.1331, 0.1791, 0.349], ["Ga", "2d", 0, 0.5, 0.5]], "relaxed_in": "r²SCAN", "starting_structure": "a calculated one from the Alexandria database"}, "values": {"plasma_frequency_eV": 4.88, "rms_fermi_velocity_1e5_m_per_s": 8.44, "resistivity_times_mean_free_path_1e-16_ohm_m2": 18.2, "lowest_plasma_frequency_eV": 4.37, "highest_plasma_frequency_eV": 5.41, "resistivity_times_mean_free_path_along_best_axis_1e-16_ohm_m2": 15.0, "resistivity_times_mean_free_path_along_worst_axis_1e-16_ohm_m2": 22.1}, "ground_state": {"method": "r²SCAN", "program": "dft", "energy_above_hull_meV_per_atom": 7, "magnetic_order": "none"}, "notes_on_the_results": {"notes": ["The plasma frequency is 5.41 eV along [10−1], 4.82 along b and 4.37 at 14° from [101], with a root mean square of 4.88. On their own k-mesh, these sums have 0.25 states per eV and atom at the Fermi level.", "The resistivity times λ is 15.0 × 10⁻¹⁶ Ω m² at 6° from [10−1], 18.9 along b and 22.1 at 9° from [101], with a harmonic mean of 18.2."]}, "run_times": {"this_property": ["r²SCAN single point with band energies, 16 runs (13 atoms, 192 k-points): from 20 s (bands at 98 k-points) to 53 s (bands at 832 k-points) on 16 vCPUs (AMD EPYC), summing to 10 min.", "BoltzTraP2, band interpolation and Boltzmann transport, 4 runs (13 atoms, 5 bands): from 6 s (98 irreducible k-points) to 19 s (1,821 irreducible k-points) on 4 vCPUs (AMD EPYC), summing to 41 s.", "BoltzTraP2, band interpolation and Boltzmann transport (13 atoms, 5 bands, 4,993 irreducible k-points): 67 s on 32 vCPUs (AMD EPYC).", "Together these used 3.4 vCPU-hours."]}}